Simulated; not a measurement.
{"formula": "Co2Ni", "space_group": "Immm", "property": "Bader charges", "method": {"name": "r²SCAN, with Bader's analysis of the density", "program": "our DFT code", "known_error": "In our tests on over 100 crystals, our DFT code's and VASP's mean charges of an element differed by 0.01 e in the median, and by about 0.3 e at most, in perchlorates, where our DFT code's match a calculation with all the electrons."}, "notes": ["A Bader charge is not an oxidation state: in a salt it's usually smaller, and in an alloy it also counts how the atoms share the space.", "Our own script averages the atoms' charges, and gives any maximum of the density on a bond between two like atoms of a non-metal or metalloid to those atoms.", "Electrons between the atoms, as in an electride, count as an atom's unless the density has a maximum there.", "The remaining notes are on the crystal's structure and ground state.", "r²SCAN puts the magnetic metals Cr, Fe and Co too low in energy beside many of their compounds, so one that has been made can seem unstable, most of all where that element is among its competing phases.", "r²SCAN can give a metal moments that are too large, or that the real one lacks, and can choose the wrong order."], "values": {"mean_charges_e": {"Co": 0.08, "Ni": -0.15}, "mean_basin_volumes_Å3": {"Co": 10.6, "Ni": 10.8}}, "structure": {"cell": {"a": 2.42, "b": 3.581, "c": 7.364}, "sites": [["Co", "4i", 0, 0, 0.3335], ["Ni", "2a", 0, 0, 0]], "relaxed_in": "r²SCAN", "starting_structure": "a calculated one from the Alexandria database"}, "ground_state": {"method": "r²SCAN", "program": "our DFT code", "energy_above_hull_meV_per_atom": 40, "magnetic_order": "ferromagnetic"}, "notes_on_the_results": {"notes": ["The remaining notes are on the crystal's structure and ground state.", "Another structure of this formula, one from Alexandria in space group Cmcm, lies 25 meV per atom below the crystal."]}, "run_times": {"this_property": ["Our DFT code, r²SCAN single point with Bader charges (3 atoms, 6,561 k-points, spin-polarised): 29 s on 16 vCPUs (AMD EPYC)."]}}